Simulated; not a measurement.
{"formula": "TaW", "space_group": "Imma", "property": "Bader charges", "method": {"name": "r²SCAN, with Bader's analysis of the density", "program": "our DFT code", "known_error": "In our tests on over 100 crystals, our DFT code's and VASP's mean charges of an element differed by 0.01 e in the median, and by about 0.3 e at most, in perchlorates, where our DFT code's match a calculation with all the electrons."}, "notes": ["A Bader charge is not an oxidation state: in a salt it's usually smaller, and in an alloy it also counts how the atoms share the space.", "Our own script averages the atoms' charges, and gives any maximum of the density on a bond between two like atoms of a non-metal or metalloid to those atoms.", "Electrons between the atoms, as in an electride, count as an atom's unless the density has a maximum there.", "The values leave out spin–orbit coupling."], "values": {"mean_charges_e": {"Ta": 0.61, "W": -0.61}, "mean_basin_volumes_Å3": {"Ta": 15.2, "W": 18.5}}, "structure": {"cell": {"a": 3.219, "b": 4.527, "c": 9.244}, "sites": [["Ta", "4e", 0, 0.25, 0.12], ["W", "4e", 0, 0.25, 0.6306]], "relaxed_in": "r²SCAN", "starting_structure": "a calculated one from the Open Quantum Materials Database"}, "ground_state": {"method": "r²SCAN", "program": "our DFT code", "energy_above_hull_meV_per_atom": 0, "magnetic_order": "none"}, "run_times": {"this_property": ["Our DFT code, r²SCAN single point with Bader charges (4 atoms, 3,087 k-points): 31 s on 4 vCPUs (AMD EPYC)."]}}